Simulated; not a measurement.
{"formula": "C15H16N2O3S", "space_group": "P-1", "property": "spin–orbit splittings at the band edges", "method": {"name": "r²SCAN with spin–orbit coupling", "program": "dft", "known_error": "In our tests on 11 semiconductors with no atom heavier than tellurium, r²SCAN's split-off energies were typically 5% under the measured ones (in Carrier and Wei, arXiv:cond-mat/0403409), while its gaps are usually too narrow, and its spin splittings have had only one test against measurement (Sakano et al., arXiv:1205.3005)."}, "notes": ["The bands, and so the gap, were made self-consistent with spin–orbit coupling, with no atom moved.", "The crystal has an inversion, which with time reversal keeps every level twofold, so no band's spins are split.", "Coordinates of k are in the reciprocal axes of the conventional cell.", "The remaining notes are on the crystal's structure and ground state.", "In a crystal of molecules, the gap in r²SCAN+rVV10 was typically 35 to 45% narrower than by G₀W₀ in our tests."], "values": {"r²SCAN_gap_without_the_coupling_eV": 3.0, "r²SCAN_gap_with_the_coupling_eV": 3.0, "valence_top_at": "near k = (0.5, 0.42, −0.08)", "conduction_bottom_at": "Γ", "valence_spin_splitting_meV": 0, "valence_spin_splitting_coefficient_α_eV_Å": 0, "conduction_spin_splitting_meV": 0, "conduction_spin_splitting_coefficient_α_eV_Å": 0}, "structure": {"cell": {"a": 7.979, "b": 8.202, "c": 12.876, "alpha": 70.69, "beta": 77.22, "gamma": 61.92}, "sites": [["C", "2i", 0.0414, 0.4844, 0.2277], ["C", "2i", 0.0695, 0.3572, 0.1698], ["C", "2i", 0.1294, 0.6071, 0.1864], ["C", "2i", 0.1862, 0.3504, 0.071], ["C", "2i", 0.2434, 0.6035, 0.0876], ["C", "2i", 0.2713, 0.4773, 0.029], ["C", "2i", 0.2648, 0.052, 0.4183], ["C", "2i", 0.3123, 0.0231, 0.8893], ["C", "2i", 0.3015, 0.7955, 0.598], ["C", "2i", 0.3265, 0.1686, 0.9286], ["C", "2i", 0.3294, 0.4319, 0.4723], ["C", "2i", 0.3794, 0.8639, 0.4944], ["C", "2i", 0.411, 0.4993, 0.3703], ["C", "2i", 0.4052, 0.6165, 0.6657], ["C", "2i", 0.4341, 0.2514, 0.538], ["H", "2i", 0.0478, 0.5116, 0.6954], ["H", "2i", 0.0035, 0.2593, 0.2013], ["H", "2i", 0.139, 0.1335, 0.0588], ["H", "2i", 0.1513, 0.1485, 0.464], ["H", "2i", 0.1583, 0.8848, 0.6261], ["H", "2i", 0.1944, -0.0118, 0.9309], ["H", "2i", 0.186, 0.5205, 0.5], ["H", "2i", 0.1998, 0.0289, 0.3613], ["H", "2i", 0.3122, 0.6989, 0.0568], ["H", "2i", 0.2944, 0.0788, 0.8009], ["H", "2i", 0.3583, 0.4759, 0.952], ["H", "2i", 0.3439, 0.5633, 0.7459], ["H", "2i", 0.354, 0.1227, 0.3688], ["H", "2i", 0.3682, 0.1994, 0.6167], ["H", "2i", 0.4017, 0.7329, 0.2406], ["H", "2i", 0.4462, 0.8933, 0.9002], ["O", "2i", 0.0286, 0.2478, 0.6472], ["O", "2i", 0.0738, 0.9486, 0.1822], ["O", "2i", 0.4391, 0.2389, 0.8823], ["N", "2i", 0.2083, 0.2163, 0.0186], ["N", "2i", 0.3151, 0.6883, 0.303], ["S", "2i", 0.1069, 0.7641, 0.2599]], "relaxed_in": "r²SCAN+rVV10", "starting_structure": "a measured one from the Crystallography Open Database"}, "ground_state": {"method": "r²SCAN+rVV10", "program": "dft", "energy_above_hull_meV_per_atom": 187, "magnetic_order": "none"}, "notes_on_the_results": {"notes": ["Without the coupling, neither edge is a threefold level that lies clear of the other bands, so no split-off energy is given.", "The remaining notes are on the crystal's structure and ground state.", "Its volume ends 6% smaller than in the measured structure from which it began. The calculation leaves out thermal and zero-point expansion."]}, "run_times": {"this_property": ["r²SCAN single point, 2 runs (74 atoms): 26 s (18 k-points) and 36 s (75 k-points) on 16 vCPUs.", "r²SCAN single point with band energies, 2 runs (74 atoms, 18 k-points): 25 s (bands at 30 k-points) and 47 s (bands at 95 k-points) on 16 vCPUs (Intel Xeon).", "r²SCAN+SOC single point with band energies (74 atoms, 18 k-points, with a search for the band edges over many further k-points): 44 s on 16 vCPUs (Intel Xeon).", "Together these used 47 vCPU-minutes."]}}